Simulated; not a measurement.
{"formula": "La2Nb2O5S2", "space_group": "I4/mmm", "property": "magnetic moments under pressure", "method": {"name": "r²SCAN, from cells of slightly less and more volume with the shape and atoms relaxed, at 0 K", "program": "dft", "known_error": "In our tests of r²SCAN on three strongly magnetic metals, the net moment's fall with pressure was within 12% of the measured one in two of them, but three times too small in YFe₂, and in 29 crystals whose d ln m/d ln V was 1 or more, another meta-GGA found no magnetic order in half, and typically differed by a factor of two in the rest."}, "notes": ["The remaining notes are on the crystal's structure and ground state.", "Without a U, r²SCAN can turn an insulating oxide or halide with moments into a metal.", "r²SCAN can give a metal moments that are too large, or that the real one lacks, and can choose the wrong order."], "caution": "The crystal's structure or ground state is in some doubt; see the notes after the results.", "values": {"log_moment_slope_with_log_volume": 0.48, "hydrostatic_bulk_modulus_GPa": 129}, "structure": {"cell": {"a": 4.068, "c": 22.856}, "sites": [["La", "4e", 0, 0, 0.3351], ["Nb", "4e", 0, 0, 0.0826], ["O", "2a", 0, 0, 0], ["O", "8g", 0, 0.5, 0.0958], ["S", "4e", 0, 0, 0.2016]], "relaxed_in": "r²SCAN", "starting_structure": "a calculated one from the Alexandria database"}, "ground_state": {"method": "r²SCAN", "program": "dft", "energy_above_hull_meV_per_atom": 93, "magnetic_order": "antiferromagnetic", "kind_of_order_is_decided_in_this_method": false}, "notes_on_the_results": {"notes": ["With 2% less and more volume (steps of 0.02 in ln V), and the shape and atoms relaxed, in the same magnetic order, the pressure changes by +2.73 and −2.41 GPa, which is a bulk modulus of 129 GPa. Each 1% of volume changes a by 0.25% and c by 0.51%.", "The integral of the spin density's size, which is 0.14 μB per atom, changes by −0.90% when squeezed and by +1.00% when stretched, so d ln m/d ln V is 0.48.", "The remaining notes are on the crystal's structure and ground state.", "The magnetic order is undecided, since the lowest states are too close to rank with confidence."]}, "run_times": {"this_property": ["r²SCAN relaxation in a fixed cell, 5 runs (22 atoms, 288 k-points, spin-polarised): from 28 s (4 steps) to 82 s (6 steps) on 16 vCPUs, summing to 4.7 min."]}}